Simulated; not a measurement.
{"formula": "GdMnO3", "space_group": "Pnma", "property": "relaxed structure and ground state", "method": {"name": "r²SCAN+D3", "program": "dft", "in_general": "The crystal is relaxed with density functional theory in a plane-wave PAW code, using r²SCAN+D3, with spin. That is r²SCAN, a meta-GGA functional, with the D3(BJ) correction for dispersion forces. DFT starts from a learned potential's guess (PET-MAD or PET-OMat) where that lies near the starting structure, and from the starting structure too where the guess goes far. A few collinear magnetic orders are tried wherever a moment survives, and the relaxation keeps the starting symmetry unless such an order lowers it. All this is at 0 K, for perfectly ordered crystals, without zero-point energy, spin–orbit coupling or a Hubbard U. D3 adds an attraction between pairs of atoms, whose strength goes by their elements and their numbers of neighbours. It is used with Becke–Johnson damping and without its three-body term. D4 has one, but its pair terms differ too, since they depend on charges and have other fitted numbers. In the binding between layers, chains or molecules, that difference outweighed the triples in about half of 38 crystals that we compared. For some elements the pairs' strength can change abruptly with the number of neighbours, which put steps of up to 75 meV per atom in the energies of their measured crystals as we scaled the cells. Such steps turned up with Cr, Mn, Fe, Co, Ni, Ge, Mo, Tc, Ru, Pd, In, Sn, W, Re, Tl and Pb, though seldom with some of them.", "caveats": ["The ground state's runs didn't search the filling of the open d or f shell, so a state of lower energy, perhaps with a gap, may have been missed."]}, "notes": ["The dispersion term of r²SCAN+D3 can change abruptly with an atom's number of neighbours. As we scaled measured crystals' cells, this put steps of up to 75 meV per atom in the energies of some with Mn. We didn't check this crystal or its elements' references for such a step. One could make its cell and energy wrong."], "structure": {"cell": {"a": 5.803, "b": 7.441, "c": 5.313}, "sites": [["Gd", "4c", 0.0778, 0.25, 0.483], ["Mn", "4a", 0, 0, 0], ["O", "4c", 0.4689, 0.25, 0.6036], ["O", "8d", 0.1787, 0.5503, 0.7061]], "relaxed_in": "r²SCAN+D3", "starting_structure": "a measured one from the Crystallography Open Database", "before_relaxation": {"space_group": "Pnma", "cell": {"a": 5.866, "b": 7.431, "c": 5.318}, "sites": [["Gd", "4c", 0.0807, 0.25, 0.4834], ["Mn", "4a", 0, 0, 0], ["O", "4c", 0.471, 0.25, 0.603], ["O", "8d", 0.1754, 0.5508, 0.7057]]}}, "values": {"volume_Å3_per_atom": 11.47, "density_g_per_cm3": 7.53, "formation_energy_eV_per_atom": -3.021, "band_gap_eV": 0.09, "least_direct_gap_eV": 0.09, "magnetic_order": "ferrimagnetic", "net_spin_moment_μB_per_formula_unit": 3.0, "largest_atomic_spin_moment_μB": 6.85}, "measured": ["Measured at an unlisted temperature: a = 5.866 Å, b = 7.431 Å and c = 5.318 Å (Mori et al., Materials Letters 54, 238, 2002; COD 1531806). The relaxed volume is 1.0% smaller. In the measured cell, the relaxed fractional coordinates put every atom within 0.02 Å of its measured place."], "notes_on_the_results": {"notes": ["Relaxed GdMnO₃: space group Pnma, 20 atoms in the primitive cell, 11.47 Å³ per atom, 7.53 g/cm³", "Neighbours: Gd has 8 O at 2.29 to 2.60 Å [1 more O at 3.18 Å]. Mn has 6 O (2 at 1.91, 2 at 1.95 and 2 at 2.19 Å) [MnO₆ octahedron, uneven bonds, angles 87 to 93°]. O1 has 2 Mn at 1.95 Å (145° apart) and 2 Gd at 2.29 and 2.36 Å. O2 has 2 Mn at 1.91 and 2.19 Å and 3 Gd (1 at 2.33, 1 at 2.52 and 1 at 2.60 Å). The shortest Gd–Mn distance is 3.08 Å, Mn–Mn 3.72 Å and Gd–Gd 3.81 Å.", "Formation energy: −3.021 eV per atom, from ferromagnetic hcp Gd (space group P6_3/mmc), antiferromagnetic δ-Mn (space group Im-3m, not its usual form) and O₂ molecules.", "Magnetism: undecided, since the lowest states are too close to rank with confidence. One has a net moment of 0.5 μB per formula unit, and the results here are for another, which is ferrimagnetic, with a net moment of 3.00 μB per formula unit (μ₀M = 0.610 T). Spins are opposed in all of the Gd–Mn pairs at 3.08 Å and in all at 3.20 Å. The pairs of Mn spins that O bridges at over 140° are Mn–O–Mn at 3.72 Å (145°) and 3.93 Å (147°). The moments within atomic spheres, whose radii are about 0.4 of each atom's shortest bond and so grow with it, are Gd 6.85, Mn −3.26, O1 −0.04, O2 −0.08 μB.", "This is the lowest state found from 37 collinear starts. On the structure relaxed from parallel spins, rougher runs with fewer k-points give the states these energies in meV per Gd or Mn atom, by the share of pairs that are opposed: this order (none of Mn–Mn at 3.72 Å, none at 3.93 Å, none of Gd–Gd at 3.81 Å, none at 3.83 Å and all of Gd–Mn at 3.08 Å), −14.4; none of Mn–Mn at 3.72 Å, none at 3.93 Å, half of Gd–Gd at 3.81 Å, half at 3.83 Å and 3/4 of Gd–Mn at 3.08 Å, −11.2; all of Mn–Mn at 3.72 Å, none at 3.93 Å, all of Gd–Gd at 3.81 Å, all at 3.83 Å and half of Gd–Mn at 3.08 Å, −10.9; parallel, 0; all of Mn–Mn at 3.72 Å, all at 3.93 Å, all of Gd–Gd at 3.81 Å, all at 3.83 Å and half of Gd–Mn at 3.08 Å, +12.7. With the full k-points, and relaxed only where that promised a gain, this state lies 14.4 meV per Gd or Mn atom below parallel spins. Relaxing this order promised next to no gain, so its structure is the one to which the parallel start relaxed. The list leaves out further states, from −10.6 up.", "Band gap (r²SCAN+D3): 0.09 eV, direct, at a point near k = (0, 0, 0.2). Both edges belong to the minority spin. Here k is in the reciprocal axes of the conventional cell."]}, "run_times": {"this_calculation": ["r²SCAN+D3 single point, 7 runs (20 atoms, spin-polarised): from 36 s (54 k-points) to 60 s (96 k-points, light settings) on 4 vCPUs (Intel Xeon), summing to 5.9 min.", "r²SCAN+D3 single point, 38 runs (spin-polarised): from 7 s (20 atoms, 90 k-points, light settings) to 3.7 min (40 atoms, 200 k-points) on 16 vCPUs, summing to 15 min.", "r²SCAN+D3 relaxation, 2 runs (spin-polarised): 41 s (20 atoms, 72 k-points, 7 steps) and 78 s (40 atoms, 48 k-points, 6 steps) on 16 vCPUs (AMD EPYC).", "r²SCAN+D3 single point with band energies, 2 runs (20 atoms, 400 k-points, spin-polarised): 23 s (bands at 15 k-points) and 49 s (bands at 181 k-points) on 16 vCPUs (AMD EPYC).", "s-dftd3, D3 dispersion energies at several volumes (20 atoms): 1 s on 4 vCPUs (AMD EPYC).", "Together these used 5.1 vCPU-hours."]}}